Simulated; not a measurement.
{"formula": "MgIrTaO6", "space_group": "P4_2nm", "property": "lattice thermal conductivity", "of": {"temperature_K": 300}, "method": {"name": "the phonons' Boltzmann equation with three-phonon, four-phonon and isotope scattering but none by spins, and wave-like tunnelling between branches, on forces from r²SCAN", "program": "The DFT code, phono3py 4.13 and FourPhonon 1.3, with our own scripts for the force constants (and the DFT code for the ground state's spin–orbit coupling)", "known_error": "In our test of r²SCAN near 300 K on 44 crystals that are bonded in three dimensions, it lay typically 13% above single crystals' measured values and 50% above polycrystals', and one in ten was off by a factor of 2. None of those was a metal or a magnet, or held hydrogen."}, "notes": ["The crystal is taken as perfectly ordered, and any mixing of its elements on one kind of site, as in a solid solution, would usually lower the conductivity, and greatly if their masses differ widely.", "The conductivity is a mean over directions, for the perfect lattice as it is at 0 K, whether or not that survives to this temperature.", "The force constants were fitted to the forces in 40 randomly displaced supercells, with Born charges found by perturbation theory with PBEsol+U, on the crystal as relaxed in that, with a U of 2.5 eV on Ir.", "The forces are those of the antiferromagnetic state that was calculated, at 0 K. Heat that the spins carry is left out, and so is their scattering of phonons. That scattering would lower the lattice's part, above all where the spins are disordered. In our test at 300 K, MnF₂, MnO and MnTe, and NiO and Fe₂O₃ with a U, came out at 0.7 to 1.4 times their measured conductivities, but Cr₂O₃ at 3.4 times.", "The strongest bonds set the cubic forces' share, which says little of a loosely held atom.", "The carriers' medians are weighted by the heat that each mode carries, and that of the free path needn't be the product of the other two. These medians follow whichever modes still carry the heat, so more scattering can raise them.", "Branches are counted from the lowest at each wavevector.", "The phonons' mesh has 405 wavevectors, and a listed mode's share of the heat is that of all its equivalent wavevectors together. The modes nearest Γ also stand for the longer waves that the mesh misses, so their shares, and those of the lowest frequencies, depend on the mesh.", "Tunnelling between branches is in the conductivity, and is left out of the shares of the heat and of the medians.", "The heat capacity and the diffusivity too are the vibrations' alone.", "Wavevectors q are in the reciprocal axes of the conventional cell.", "The values leave out spin–orbit coupling.", "The remaining notes are on the crystal's structure and ground state.", "The magnetic orders were compared without spin–orbit coupling, which is strong on Ir, and can change which is lowest.", "r²SCAN can choose the wrong magnetic order, or give one to a crystal that really has none."], "caution": "The crystal's structure or ground state is in some doubt; see the notes after the results.", "structure": {"cell": {"a": 4.644, "c": 9.248}, "sites": [["Mg", "2a", 0, 0, 0], ["Ir", "2a", 0, 0, 0.3314], ["Ta", "2a", 0, 0, 0.6642], ["O", "4c", 0.1906, 0.1906, 0.499], ["O", "4c", 0.1993, 0.1993, 0.1725], ["O", "4c", 0.2078, 0.2078, 0.8239]], "relaxed_in": "r²SCAN", "starting_structure": "a calculated one from the Alexandria database"}, "values": {"conductivity_W_per_m_K": 9.6, "conductivity_by_axis_W_per_m_K": {"a": 9.6, "b": 9.6, "c": 9.5}, "isotopically_pure_conductivity_W_per_m_K": 9.6, "conductivity_in_100_nm_grains_W_per_m_K": 5.4, "conductivity_by_axis_within_one_100_nm_grain_W_per_m_K": {"a": 5.7, "b": 5.7, "c": 4.6}, "frequency_below_which_heat_is_carried_in_100_nm_grains_cm-1": {"50%": 84, "90%": 214}, "percent_of_heat_by_the_lowest_three_branches_in_100_nm_grains": 56, "lattice_thermal_diffusivity_mm2_per_s": 3.4, "isochoric_heat_capacity_MJ_per_m3_K": 2.78, "heat_carriers": {"median_free_path_nm": null, "median_speed_km_per_s": 3.1, "median_lifetime_ps": null, "percent_of_heat_capacity_that_carries_half_the_heat": null}, "frequency_below_which_heat_is_carried_cm-1": {"50%": 60, "90%": 160}, "percent_of_heat_by_frequency_cm-1": {"0 to 50": 40, "50 to 75": 25, "75 to 100": 11, "100 to 125": 11, "125 to 150": 3, "150 to 175": 2, "175 to 200": 2, "200 to 225": 2, "225 to 250": 1, "over 250": 4}, "percent_of_heat_by_branch": {"1": 33, "2": 19, "3": 21, "4": 4, "5": 9, "6": 2, "7 to 54": 12}, "modes_that_carry_the_most_heat": [{"branch": 1, "at": "q = (1/9, 0, 0)", "equivalent_wavevectors": 4, "frequency_cm-1": 27, "speed_km_per_s": 3.3, "lifetime_ps": null, "percent_of_heat": null}, {"branch": 3, "at": "q = (1/9, 0, 1/5)", "equivalent_wavevectors": 8, "frequency_cm-1": 66, "speed_km_per_s": 5.8, "lifetime_ps": null, "percent_of_heat": null}, {"branch": 3, "at": "q = (1/9, 0, 0)", "equivalent_wavevectors": 4, "frequency_cm-1": 45, "speed_km_per_s": 5.4, "lifetime_ps": null, "percent_of_heat": null}, {"branch": 1, "at": "q = (0, 0, 1/5)", "equivalent_wavevectors": 2, "frequency_cm-1": 26, "speed_km_per_s": 3.4, "lifetime_ps": null, "percent_of_heat": null}, {"branch": 2, "at": "q = (0, 0, 1/5)", "equivalent_wavevectors": 2, "frequency_cm-1": 26, "speed_km_per_s": 3.4, "lifetime_ps": null, "percent_of_heat": null}, {"branch": 1, "at": "q = (1/9, 0, 1/5)", "equivalent_wavevectors": 8, "frequency_cm-1": 34, "speed_km_per_s": 3.0, "lifetime_ps": null, "percent_of_heat": null}, {"branch": 1, "at": "q = (1/9, 1/9, 1/5)", "equivalent_wavevectors": 8, "frequency_cm-1": 35, "speed_km_per_s": 2.8, "lifetime_ps": null, "percent_of_heat": null}, {"branch": 2, "at": "q = (1/9, 0, 1/5)", "equivalent_wavevectors": 8, "frequency_cm-1": 45, "speed_km_per_s": 4.1, "lifetime_ps": null, "percent_of_heat": null}], "heat_capacity_weighted_anharmonic_linewidth_percent_of_frequency": 1.6, "cubic_forces_at_classical_thermal_displacements_percent_of_harmonic": 15, "four_phonon_percent_of_heat_carrying_phonons_scattering": 5, "tunnelling_percent_of_conductivity": 4}, "ground_state": {"method": "r²SCAN", "program": "The DFT code, and the DFT code for spin–orbit coupling, in r²SCAN's locally collinear form", "energy_above_hull_meV_per_atom": 75, "magnetic_order": "antiferromagnetic"}, "notes_on_the_results": {"notes": ["In a piezoelectric crystal single modes' lifetimes are sensitive to the dynamical quadrupoles, which are left out. So the listed modes have no lifetimes or shares of the heat, and only the speed is given for the carriers.", "The conductivity would be 6% higher without four-phonon scattering, and unchanged in the relaxation-time approximation.", "Our own correction for the longest sound waves, which phono3py's mesh samples poorly, gives 17% of the conductivity.", "The grains' walls are taken to scatter every phonon. The conductivity in grains includes 0.36 W/(m K) of tunnelling, which was calculated again with the walls' scattering added to the modes' widths. The values by axis within one grain include tunnelling.", "Tunnelling isn't calculated again for the mean values without four-phonon scattering and with one isotope of each element, but is held at 0.36 W/(m K).", "By the fitted force constants, the lowest optical mode at Γ is 78 cm⁻¹, moving the atoms mostly perpendicular to c, with 67% of its kinetic energy on Ta and 27% on Ir; and the lowest mode of the waves that double the cell, at Z, is 56 cm⁻¹, moving the atoms mostly perpendicular to c, with 50% of its kinetic energy on Ta, 35% on Ir and 12% on O. A mode can be low because its atoms are heavy, so these shares needn't show which atom is held most loosely.", "A separate calculation of its harmonic spectrum, by frozen waves, found no imaginary mode at its own wavevectors.", "The remaining notes are on the crystal's structure and ground state.", "Without a U, the gap in r²SCAN of a compound with moments on an open d shell can be several times too narrow.", "By the formula's charges, its Ir has four 5d electrons, and in an octahedron spin–orbit coupling usually leaves such an ion with no moment (J = 0). So the real crystal may well have no moments on Ir, and no order of them. In our tests K₂OsBr₆ and Ba₂YIrO₆ kept their moments even with the coupling, though both are really non-magnetic (Warzanowski et al., doi:10.1103/PhysRevB.108.125120, 2023; and Hammerath et al., arXiv:1707.06027, 2017).", "The two runs' gaps are 0.45 eV with the coupling and 0.45 eV without it. The gap with the coupling is given as it stands, so its difference from the ground state's own gap includes the change of PAW data.", "With spin–orbit coupling, Ir's spin density can point many ways within each atom, and r²SCAN has no unique form for that. The run with it takes the locally collinear form, which follows the spin's direction at each point. The gap and Ir's spin can depend strongly on that choice, and on the code. The projected form, which is the DFT code's default and takes only the spin along one axis, tends to give narrower gaps, and the multicollinear form wider ones. None is known to be the most accurate."]}, "run_times": {"this_property": ["Drawing of randomly displaced supercells: 4 s on 4 vCPUs (Intel Xeon).", "r²SCAN single point, 42 runs (spin-polarised): from 71 s (108 atoms, 18 k-points) to 9.9 min (180 atoms, 16 k-points) on 16 vCPUs, summing to 3.3 h.", "r²SCAN single point, 2 runs (180 atoms, 48 k-points, spin-polarised): 11 to 13 min each on 32 vCPUs (AMD EPYC).", "PBEsol+U single point, 2 runs (36 atoms, 32 k-points, spin-polarised): 15 to 16 s each on 4 vCPUs (AMD EPYC).", "PBEsol+U single point, 2 runs (36 atoms, spin-polarised): 19 s (128 k-points) and 34 s (100 k-points) on 16 vCPUs (Intel Xeon).", "PBEsol+U search for the lowest filling of the orbitals (36 atoms, 9 k-points, spin-polarised, light settings): 25 s on 4 vCPUs (AMD EPYC).", "PBEsol+U relaxation (36 atoms, 75 k-points, spin-polarised, 6 steps): 20 s on 16 vCPUs (AMD EPYC).", "PBEsol+U single point with band energies, 2 runs (36 atoms, 100 k-points, spin-polarised): 44 s (bands at 35 k-points) and 50 s (bands at 11 k-points) on 16 vCPUs (Intel Xeon).", "PBEsol+U DFPT permittivity and Born charges with their ground state (36 atoms, 100 k-points, further k-points of its own for the field's response, spin-polarised): 2.7 min on 16 vCPUs (Intel Xeon).", "phono3py and FourPhonon, phonon Boltzmann transport with three-phonon scattering and randomly sampled four-phonon processes, after a fit of force constants to given forces (18 atoms, 405 three-phonon q-points): 2.8 min on 16 vCPUs (AMD EPYC).", "Together these used 67 vCPU-hours."]}}